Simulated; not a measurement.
{"formula": "MnAs2O4", "space_group": "P4_2/mbc", "property": "magnetic ground state among collinear orders", "method": {"name": "r²SCAN+U (U = 1.7 eV on Mn)", "program": "dft", "known_error": "On oxides and halides with a U in our tests, it told rightly whether a magnet has a net moment or is an antiferromagnet in 158 of 184, missed measured ordered moments by 0.3 μB on average, and gave an order to 10 of 11 that really have none. Its competing phases and elements may have used any of our builds. Put on one zero, their energies agreed within 0.13 meV per atom in nine of ten, but about one magnetic run in fifty ended in another state."}, "notes": ["The moments are spins alone, and a site's is that within a sphere whose radius is about 0.4 of its atom's shortest bond.", "In our tests on oxides, the gap in r²SCAN with a U missed measured ones by 0.5 eV on average, and was about as often too wide as too narrow."], "caution": "Some of these results are doubtful; see the notes after them.", "values": {"magnetic_order": "antiferromagnetic", "kind_of_order_is_decided_in_this_method": true, "net_moment_μB_per_formula_unit": 0.0, "site_moments_μB": {"Mn": [4.17, -4.17]}, "list_of_orders": [{"order": "the ground state's order (spins opposed in all of the Mn–Mn pairs at 2.88 Å, none at 5.75 Å and none at 6.10 Å)", "energy_meV_per_magnetic_atom": -49}, {"order": "spins opposed in all of the Mn–Mn pairs at 2.88 Å, none at 5.75 Å and half at 6.10 Å", "energy_meV_per_magnetic_atom": -48}, {"order": "spins opposed in all of the Mn–Mn pairs at 2.88 Å, none at 5.75 Å and all at 6.10 Å", "energy_meV_per_magnetic_atom": -46}, {"order": "spins opposed in half of the Mn–Mn pairs at 2.88 Å, all at 5.75 Å and all at 6.10 Å", "energy_meV_per_magnetic_atom": -27}, {"order": "parallel spins", "energy_meV_per_magnetic_atom": 0}]}, "structure": {"cell": {"a": 8.632, "c": 5.705}, "sites": [["Mn", "4d", 0, 0.5, 0.25], ["As", "8h", 0.1752, 0.1909, 0], ["O", "8g", 0.1851, 0.6851, 0.25], ["O", "8h", 0.1423, 0.3884, 0]], "relaxed_in": "r²SCAN+U (U = 1.7 eV on Mn)", "starting_structure": "a calculated one from the Materials Project"}, "ground_state": {"method": "r²SCAN+U", "program": "dft", "energy_above_hull_meV_per_atom": 18}, "notes_on_the_results": {"notes": ["By their coarse meshes of k-points, the list's energies can be several meV off.", "The crystal lies 18 meV per atom above another structure of this formula, one from our own calculations in space group C2.", "Spins are opposed in all of the Mn–Mn pairs at 2.85 Å. The spins form alternating (001) layers, 2.9 Å apart.", "This is the lowest state found from ten collinear starts. The list's distances and energies, per Mn, are from rougher runs with fewer k-points, on the structure relaxed from parallel spins. With the two compared states relaxed and with the full k-points, this state lies 52 meV per Mn below parallel spins. The list leaves out further states, from −26 up."]}}